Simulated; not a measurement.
{"formula": "Zn2P2S6", "space_group": "C2/m", "property": "surface energy and band edges", "of": {"face": "(0 1 0)", "termination": "ZnS2, with P2S2 at 1.71 Å beneath it as cut"}, "method": {"name": "r²SCAN+rVV10 on a slab, with HSE06 for the band edges that are marked so", "program": "dft", "known_error": "In our tests on ten faces, ionisation energies were on average 0.4 eV off in HSE06 and 0.8 in r²SCAN, and up to 1.1 and 1.7 too low (MgO), and seven faces' affinities 0.3 and 0.4 eV off on average, and up to 0.9 and 1.2; the surface energy is untested."}, "notes": ["Layers, chains or molecules can stay where the learned potential left them, with forces under the limit, so the outer atoms' moves are unsure.", "The cut breaks 10.4 Zn–S (2.55 Å) bonds per nm², for the two new faces together.", "The slab is bare and stoichiometric. A learned potential (PET-OMat) chose its cut and starting positions, from which r²SCAN+rVV10 relaxed it, with its middle held. A reconstruction may have been missed.", "The remaining notes are on the crystal's structure and ground state.", "The gap in r²SCAN+rVV10 is typically 20 to 30% too narrow, by our tests."], "structure": {"cell": {"a": 5.946, "b": 10.297, "c": 6.758, "beta": 106.93}, "sites": [["Zn", "4g", 0, 0.1674, 0], ["P", "4i", 0.4434, 0, 0.8303], ["S", "4i", 0.2505, 0, 0.2462], ["S", "8j", 0.2474, 0.3345, 0.2474]], "relaxed_in": "r²SCAN+rVV10", "starting_structure": "a calculated one from the Materials Project", "slab": {"atoms": 40, "thickness_A": 20.6, "surface_cell": {"a": 5.95, "b": 6.76, "gamma": 106.9}}}, "values": {"surface_energy_J_per_m2": 0.37, "ionisation_energy_eV": 6.04, "electron_affinity_eV": 3.54, "ionisation_energy_hse06_eV": 6.45, "electron_affinity_hse06_eV": 3.27, "gap_at_face_eV": 2.51, "tensile_surface_stress_averaged_over_directions_N_per_m": 0.2, "outer_atoms_move_out_from_slab_middle_A": {"S": 0.06, "Zn": -0.54}}, "ground_state": {"method": "r²SCAN+rVV10", "program": "dft", "energy_above_hull_meV_per_atom": 0, "magnetic_order": "none"}, "run_times": {"this_property": ["The learned potential PET-OMat, first guess at the structure, which DFT may not use (10 atoms): 9 s on 4 vCPUs (Intel Xeon).", "The learned potential PET-OMat, screening and relaxations of candidate slabs, 3 runs (at most 128 atoms): from 50 s (1 face) to 5.5 min (14 faces) on 16 vCPUs (AMD EPYC), summing to 8.4 min.", "r²SCAN+rVV10 relaxation in a fixed cell, 2 runs (9 k-points, cell with vacuum): 17 s (20 atoms, 4 steps) and 17 s (30 atoms, 2 steps) on 4 vCPUs (Intel Xeon 6975P-C).", "r²SCAN+rVV10 single point, 2 runs: 7 s (10 atoms, 4×4×4 k-mesh) and 15 s (20 atoms, 16 k-points, cell with vacuum) on 4 vCPUs (Intel Xeon 6975P-C).", "r²SCAN+rVV10 single point, 2 runs (cell with vacuum): 3 s (20 atoms, 9 k-points) and 7 s (30 atoms, 16 k-points) on 16 vCPUs (AMD EPYC).", "r²SCAN+rVV10 single point with band energies, 3 runs (cell with vacuum): from 22 s (30 atoms, 16 k-points, bands at 24 k-points) to 83 s (50 atoms, 12 k-points, bands at 29 k-points) on 16 vCPUs (Intel Xeon), summing to 2.9 min.", "HSE06 single point with band energies (10 atoms, 48 k-points, bands at 6 k-points): 11 s on 16 vCPUs (AMD EPYC).", "r²SCAN+rVV10 single point with band energies, 2 runs (10 atoms, bands at 1 k-point): 5 s (48 k-points) and 9 s (36 k-points) on 4 vCPUs (Intel Xeon).", "HSE06 single point (20 atoms, 9 k-points, cell with vacuum): 63 s on 16 vCPUs (AMD EPYC).", "r²SCAN+rVV10 relaxation in a fixed cell, 4 runs (9 k-points, cell with vacuum): from 16 s (40 atoms, 4 steps) to 53 s (30 atoms, 8 steps) on 16 vCPUs (Intel Xeon), summing to 2.0 min.", "r²SCAN+rVV10 single point, 5 runs (cell with vacuum): from 12 s (30 atoms, 6 k-points) to 20 s (50 atoms, 12 k-points) on 16 vCPUs (Intel Xeon), summing to 81 s.", "r²SCAN+rVV10 single point, 3 runs: from 9 s (10 atoms, 60 k-points) to 29 s (30 atoms, 6 k-points, cell with vacuum) on 4 vCPUs (Intel Xeon), summing to 48 s.", "HSE06 single point, 2 runs (30 atoms, 6 k-points, cell with vacuum): 32 to 48 s each on 16 vCPUs (Intel Xeon).", "Together these used 4.8 vCPU-hours.", "These runs were for 3 cuts of its faces together."]}}